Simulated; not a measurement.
{"formula": "In5Te", "space_group": "Cmmm", "property": "orbital make-up of the electronic states", "method": {"name": "r²SCAN, with Löwdin's projections of the states", "program": "our DFT code", "known_error": "In our tests on 61 crystals, our DFT code and VASP agreed within 0.05 eV on a centre and 1 point on a share nine times in ten, but another choice of orbitals often changes a share by 10 to 60% of itself, and typically moves a centre by 0.1 eV, or by 0.3 for an early metal's d and 0.7 for a metal's p."}, "notes": ["Our DFT code projects the states on free atoms' orbitals, made orthogonal by Löwdin's method, and our own script averages over energy, so counts and shares are approximate.", "A shell's centre is the mean energy of the middle 80% of its filled states, over all its element's atoms, and its marks are the means around their 10% and 90% points. Its count includes its share of the bonds, so a formally empty shell has one too.", "Energies are from the Fermi level, and states are counted down to −17 eV. A shell may have gaps between its marks, so its centre is a mean and needn't be a level. Weight in a distant band can pull a mark far out, and the centre too.", "Densities of states are of both spins, and are converged to about 5%, except beside narrow peaks and in dips. Those at the Fermi level are averaged over about 0.1 eV, so beside a steep edge they take in its tail.", "The rest of the states lies in shells that aren't named, such as most elements' outer s, or in no orbital, as between the atoms.", "These states are calculated without spin–orbit coupling, which would split In 5p and Te 5p."], "caution": "The crystal's structure or ground state is in some doubt; see the notes after the results.", "values": {"filled_shells": {"In 5s": {"electrons_per_atom": 1.4, "centre_eV": -4.53, "lower_mark_eV": -7.7, "upper_mark_eV": -1.2}, "In 5p": {"electrons_per_atom": 1.6, "centre_eV": -3.61, "lower_mark_eV": null, "upper_mark_eV": -0.5}, "Te 5s": {"electrons_per_atom": 1.8, "centre_eV": -11.3, "lower_mark_eV": -12.1, "upper_mark_eV": -5.3}, "Te 5p": {"electrons_per_atom": 4.1, "centre_eV": -3.04, "lower_mark_eV": -6.1, "upper_mark_eV": -1.0}}, "states_at_the_fermi_level_per_eV_per_atom": 0.42, "mean_states_per_eV_per_atom_in_ranges_from_the_fermi_level": {"−1.5 to 0 eV": 0.43, "−0.3 to 0 eV": 0.47, "0 to 0.3 eV": 0.46, "0 to 1.5 eV": 0.49}, "shares_at_the_fermi_level_percent": {"In 5p": 65, "In 5s": 20, "Te 5p": 11, "Te 5s": 2, "the rest": 2}, "states_at_the_fermi_level_per_eV_per_atom_of_its_element": {"In 5s": 0.1, "In 5p": 0.33, "Te 5s": 0.049, "Te 5p": 0.29}}, "structure": {"cell": {"a": 4.315, "b": 13.754, "c": 5.756}, "sites": [["In", "2a", 0, 0, 0], ["In", "4i", 0, 0.3311, 0], ["In", "4j", 0, 0.168, 0.5], ["Te", "2c", 0.5, 0, 0.5]], "relaxed_in": "r²SCAN", "starting_structure": "a calculated one from the Alexandria database"}, "ground_state": {"method": "r²SCAN", "program": "our DFT code", "energy_above_hull_meV_per_atom": 135, "magnetic_order": "none"}, "notes_on_the_results": {"notes": ["Part of In 5p lies far down, among the s bands, which pull its lower mark down to −8.6 eV, so that isn't given as a value.", "Within 1.5 eV of the Fermi level the density of states, per eV and atom and averaged over about 0.1 eV, is highest (0.61) at +1.20 eV. Within 1.5 eV of the Fermi level it is lowest (0.38) at −1.20 eV.", "The remaining notes are on the crystal's structure and ground state.", "The crystal's relaxation moved far from the starting structure."]}, "run_times": {"this_property": ["Our DFT code, r²SCAN single point with density of states (6 atoms, 486 k-points, 3,072-point k-mesh for the density of states): 23 s on 16 vCPUs (AMD EPYC)."]}}